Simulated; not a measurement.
{"formula": "Cr2Fe5", "space_group": "I4/mmm", "property": "plasma frequency and Fermi velocity", "method": {"name": "r²SCAN", "program": "The DFT code and BoltzTraP2 26.3.1", "known_error": "In our tests on 28 metals, its plasma frequencies missed the measured ones by 13% in the median and were mostly too high, most of all in the magnets Fe and FeSn, at 1.7 and 2.6 times the measured."}, "notes": ["BoltzTraP2 interpolated the bands from 2028 irreducible k-points. The sums over the Fermi surface are at 300 K, without spin–orbit coupling. The plasma frequency is Drude's, unscreened. All electrons are taken to have one mean free path λ, which isn't calculated. Correlations that make electrons heavier are left out.", "These are the figures of the magnetic order that is given, and can change much with that order.", "The remaining notes are on the crystal's structure and ground state.", "r²SCAN puts the magnetic metals Cr, Fe and Co too low in energy beside many of their compounds, so one that has been made can seem unstable, most of all where that element is among its competing phases.", "r²SCAN can give a metal moments that are too large, or that the real one lacks, and can choose the wrong order."], "structure": {"cell": {"a": 2.891, "c": 20.229}, "sites": [["Cr", "4e", 0, 0, 0.2866], ["Fe", "2a", 0, 0, 0], ["Fe", "4e", 0, 0, 0.1384], ["Fe", "4e", 0, 0, 0.4296]], "relaxed_in": "r²SCAN", "starting_structure": "a calculated one from the Alexandria database"}, "values": {"plasma_frequency_eV": 3.04, "rms_fermi_velocity_1e5_m_per_s": 2.75, "resistivity_times_mean_free_path_1e-16_ohm_m2": 18.2, "lowest_plasma_frequency_eV": 0.63, "highest_plasma_frequency_eV": 3.7, "resistivity_times_mean_free_path_along_best_axis_1e-16_ohm_m2": 12.5, "resistivity_times_mean_free_path_along_worst_axis_1e-16_ohm_m2": 203}, "ground_state": {"method": "r²SCAN", "program": "dft", "energy_above_hull_meV_per_atom": 78, "magnetic_order": "antiferromagnetic"}, "notes_on_the_results": {"notes": ["The plasma frequency is 3.70 eV in the ab plane and 0.63 along c, with a root mean square of 3.04. On their own k-mesh, these sums have 0.56 states per eV and atom at the Fermi level.", "The resistivity times λ is 12.5 × 10⁻¹⁶ Ω m² in the ab plane and 203 along c, with a harmonic mean of 18.2."]}, "run_times": {"this_property": ["r²SCAN single point with band energies, 16 runs (14 atoms, 576 k-points, spin-polarised): from 22 s (bands at 70 k-points) to 53 s (bands at 320 k-points) on 16 vCPUs (AMD EPYC), summing to 9.0 min.", "BoltzTraP2, band interpolation and Boltzmann transport, 5 runs (14 atoms, 24 bands): from 8 s (155 irreducible k-points) to 50 s (2,028 irreducible k-points) on 4 vCPUs (AMD EPYC), summing to 91 s.", "Together these used 2.5 vCPU-hours."]}}